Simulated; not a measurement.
{"formula": "RbGaCr2O8", "space_group": "C2/m", "property": "point defect", "of": {"defect": "Si on Ga's site"}, "method": {"name": "r²SCAN supercell at one k-point, searched from several starting structures in PBEsol, corrected for its size, and set against HSE06's band edges", "program": "VASP 6.6.1, with our DFT code for the band edges and the permittivity, and pydefect 0.10.1 for the correction"}, "notes": ["Charges from +1 to −1 were calculated, in a supercell of 48 atoms whose images lie 9.7 Å apart. There, at one mean-value k-point, away from Γ, VASP relaxed nine defect structures with PBEsol, and then, with r²SCAN, the best at each charge that the defect held. A relaxation stops, often at its first step in the second functional, once it is predicted to gain under 4 meV more in the first or 8 meV in the second, and that gain is counted. One that runs out of steps may have up to 50 meV left. The size correction (after Kumagai and Oba) uses a static permittivity of 5.4 to 9.1 by axis.", "Only the nearest neighbours are listed, so longer bonds may be left out. In such a compound of Cr, HSE06's gap may be too wide as well as too narrow, and the levels' depths err with it. The edges' error also passes into the formation energies of charged states, and of those with a shallow or localised carrier.", "The remaining notes are on the crystal's structure and ground state.", "In a chromate or an alkali metal's vanadate, the gap in r²SCAN can be too wide, as four were by 15 to 23% in our tests."], "caution": "Some of these results are doubtful; see the notes after them.", "values": {"host_band_gap_eV": 3.76, "stable_charges": [1, 0], "further_charges_may_be_stable": true, "transition_levels": [{"charges": "+1/0", "above_valence_band_eV": 2.52, "below_conduction_band_eV": 1.24, "kind": "electron localised at the defect"}], "formation_energy_with_fermi_level_at_valence_band_top_eV": {"+1": -1.11, "0": 1.41}, "formation_energy_with_fermi_level_in_mid_gap_eV": 0.77, "growth_for_these_energies": {"chemical_potentials_from_elements_at_0_K_eV": {"Si": -7.92, "Ga": -4.36}, "in_equilibrium_with": ["solid Ga₂O₃ from the Materials Project", "solid Rb₂Cr₂O₇ from the Materials Project", "solid RbCr₃O₈ from the Materials Project", "solid SiO₂ from the Materials Project"]}, "unpaired_electrons": {"+1": 0, "0": 1}, "capture_of_a_carrier": {"charge_before": 0, "captures": "hole", "zero_phonon_line_eV": 2.52, "relaxation_energy_eV": 0.73, "mean_phonon_energy_meV": 94, "huang_rhys_factor": 7.7, "classical_barrier_to_nonradiative_capture_eV": 1.1, "emission_peak_if_radiative_eV": 1.79, "emission_width_at_300_K_eV": 0.63}}, "structure": {"cell": {"a": 8.59, "b": 5.442, "c": 8.035, "beta": 95.94}, "sites": [["Rb", "2a", 0, 0, 0], ["Ga", "2c", 0, 0, 0.5], ["Cr", "4i", 0.3771, 0, 0.695], ["O", "4i", 0.2278, 0, 0.5518], ["O", "4i", 0.3231, 0, 0.8794], ["O", "8j", 0.0159, 0.2491, 0.327]], "relaxed_in": "r²SCAN", "starting_structure": "a calculated one from the Materials Cloud three-dimensional crystals database, as copied in the data set Massive Atomic Diversity"}, "ground_state": {"method": "r²SCAN", "program": "our DFT code", "energy_above_hull_meV_per_atom": 0, "magnetic_order": "none"}, "notes_on_the_results": {"notes": ["Aligned by the mean electrostatic potential, HSE06's valence-band top lies 0.67 eV below r²SCAN's, and its conduction-band bottom 0.44 eV above r²SCAN's, whose gap is 2.65 eV with the supercell's settings. Unless it is said below, a deep level stays put while those edges move, so its depth changes by that edge's shift.", "At the level (+1/0) the electron is localised on a single Cr (one with 4 O neighbours). Its energy is taken from the orbital that it fills, in the distorted cell with that orbital empty, since r²SCAN would spread it out, and moves with the conduction-band bottom from r²SCAN to HSE06. It isn't known whether the defect can turn negative, since no starting structure put a second electron into the first one's distortion.", "At a charge of +1, it has 6 O at 1.78 Å, where Ga had 6 O at 1.96 Å. At a charge of 0 the defect has the localised electron. 64% of its orbital is on one Cr, with 15% in all on two O nearby. The Cr's 4 bonds to O, of 1.59 to 1.67 Å, lengthen by between 0.02 and 0.06 Å.", "By these energies the crystal can't form from O₂ at 1000 K and 1 bar (−1.10 eV for O), so the growth that needs the least of that gas is taken, whether or not it is the best.", "At a charge of 0 the defect can capture a hole from the valence-band top, which frees 2.52 eV. The atoms then move, by 1.7 amu^½ Å in mass-weighted distance, and give 0.73 eV to phonons, so the emission peaks at 1.79 eV. Of that relaxation, 0.31 eV is the correction for the cell's size, mostly for the ions' polarisation beyond it. The motion and its forces are only those within the cell. By the forces that set off that motion, the phonons' mean energy is 94 meV, and so the Huang–Rhys factor is 7.7. That makes the band 0.62 eV wide at half its height in the cold, and 0.63 eV at 300 K. The two states' parabolas cross 1.1 eV up, which is the classical barrier to capture without light. Any error in HSE06's gap passes into these energies. Stiff modes rule the phonons' mean energy, so the Huang–Rhys factor is a lower bound. The hole is taken from its band's edge, though by this method it first traps itself in this crystal, by 0.38 eV, which would lower the zero-phonon line by as much. In our tests in GaN, this method's emission peaks were 0.15 to 0.9 eV too low.", "At a charge of −1 the extra electrons spread widely from each of the search's usual starting structures that settled in PBEsol, whose conduction band lies too low. So three distorted starting structures were relaxed again at a k-point where that band lies 0.13 eV higher. None gave a settled structure with those electrons localised in the gap. A DX centre isn't ruled out.", "By this method an electron also traps itself in the perfect crystal, by 0.55 eV, so no more than the rest of its depth binds it to the defect.", "With the Fermi level less than 1.11 eV above the valence-band top its energy is below zero, so it would form until it had pushed the Fermi level back."], "on_the_method": {"known_error": "Twenty donors' levels were 0.15 eV from measured ones on average, but the seven deeper than 0.1 eV were 0.4 off and the worst 1.4; formation energies were 0.5 eV off for Schottky and Frenkel pairs, nearly all in halides, and a like calculation of neutral oxygen vacancies was 0.8 eV off."}}, "run_times": {"this_property": ["Our DFT code, r²SCAN single point (12 atoms, 48 k-points): 9 s on 4 vCPUs (Intel Xeon).", "Our DFT code, HSE06 single point with band energies (12 atoms, 63 k-points, bands at 5 k-points): 86 s on 16 vCPUs (AMD EPYC).", "Our DFT code, r²SCAN single point with band energies (12 atoms, 108 k-points, bands at 4 k-points): 12 s on 4 vCPUs (Intel Xeon).", "Our DFT code, r²SCAN DFPT Γ-point phonons, permittivity and Born charges with their ground state (12 atoms, 96 k-points, further k-points of its own for the field's response): 29 s on 16 vCPUs (AMD EPYC).", "pydefect, finite-size charge corrections, 15 runs: 2 s each on 4 vCPUs (AMD EPYC), summing to 30 s.", "Its runs, timed or not, include those on the perfect crystal, and any on an element, but not those behind its hull of competing phases."]}}